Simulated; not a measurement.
{"material": "amorphous GeMgO₃ on 4H-SiC", "family": "amorphous insulators on GaN and silicon carbide", "design": {"channel": "4H-SiC", "host": "Ge", "guest": "Mg", "share": 0.5, "nitrogen": 0}, "what": "one periodic stack of amorphous GeMgO₃ and 4H-SiC(0001), with two interfaces", "formula": "Mg22C120Ge22H24O78Si120", "method": "Quenched from the melt with the learned potential PET-MAD, and partly relaxed in r²SCAN with the channel's inner planes held. The barriers use this stack's line-up, HSE06 edges for the channel, and dielectric-dependent PBE0 edges for the vibrating glass. The channel is two mirrored halves, whose backs are capped with hydrogen and face each other across a gap.", "check_against_measurements": {"summary": "Barriers for holes were compared with 18 photoemission values from three groups, mostly of simple oxides on GaN. A change of insulator within one group's values was 0.63 eV off, against 1.03 eV for predicting no change, but among the metal oxides alone it was hardly better than predicting no change. Barriers for electrons failed the same check (1.6 eV off, no better than no change), and oxynitrides, the interface's own dipole and the other properties are unchecked.", "properties": {"barrier for holes": {"bar": "missed, with an error in a change of 0.63 eV, where 0.5 was allowed and predicting no change gives 1.03", "least_change_taken_as_resolved": "0.65 eV"}}, "failed": {"barrier for electrons": "an error in a change of 1.63 eV, against a bar of 0.50 and 1.60 for predicting no change"}}, "known_limit": "Against 12 measured cases on GaN and SiC, ten of this method's conduction edges were within about 0.8 eV, as often high as low. MgO's was about 3 eV too low, and that of an oxide of Al and Ti 1.5 eV too high. So a change in the barrier for electrons between insulators was no better than predicting none.", "caveats": ["By our own rule, a cell is partly crystallised if its cations' strongest Bragg peak is over half a perfect crystal's. Glassy ones have 0.15 to 0.4 of it, and some lie between.", "The hybrid's gaps of these glasses can miss those of real films by about 2 eV either way. Silica's is 9.9 eV against a measured 8.9 (Afanas'ev and Stesmans, 2000), and MgO's barriers on GaN are 2.3 eV for holes and 0.1 for electrons, against a measured 1.2 and 2.8 (Supardan and colleagues, 2019)."], "quench_ps": 13.8, "partly_crystallised": false, "strongest_bragg_peak_of_the_cations": 0.392, "barriers_ev": {"electrons": -0.292, "holes": 3.085}, "r2scan_gap_at_one_k_point_ev": 0.276, "largest_force_left_ev_angstrom": 0.818, "structure_from_learned_potential": {"lattice_angstrom": [[9.228, 5.328, 0.0], [-9.228, 5.328, 0.0], [0.0, 0.0, 45.284]], "sites_fractional": [["Si", 0.9974, 0.5006, 0.6046], ["Si", 0.1615, 0.8308, 0.6045], ["Si", 0.9998, 0.0053, 0.6039], ["Si", 0.1665, 0.3349, 0.6033], ["Si", 0.3276, 0.6683, 0.6064], ["Si", 0.3305, 0.1687, 0.6036], ["Si", 0.5, 0.503, 0.6051], ["Si", 0.6617, 0.8321, 0.6053], ["Si", 0.4981, 0.001, 0.6058], ["Si", 0.6586, 0.3291, 0.6078], ["Si", 0.827, 0.6696, 0.6057], ["Si", 0.8319, 0.1746, 0.6061], ["C", 0.163, 0.6667, 0.591], ["C", 0.3293, 0.9994, 0.5915], ["C", 0.1656, 0.1692, 0.5897], ["C", 0.333, 0.5039, 0.5918], ["C", 0.4954, 0.8328, 0.5919], ["C", 0.498, 0.3353, 0.5914], ["C", 0.6638, 0.6677, 0.5905], ["C", 0.8301, 0.0037, 0.5926], ["C", 0.6644, 0.1679, 0.5916], ["C", 0.8284, 0.5, 0.5933], ["C", 0.9965, 0.8342, 0.5916], ["C", 0.9991, 0.3355, 0.5911], ["Si", 0.1663, 0.6666, 0.5494], ["Si", 0.3328, 0.9998, 0.5496], ["Si", 0.1667, 0.1671, 0.5487], ["Si", 0.3337, 0.5012, 0.5497], ["Si", 0.499, 0.833, 0.55], ["Si", 0.5002, 0.3338, 0.5497], ["Si", 0.6662, 0.6666, 0.5493], ["Si", 0.8323, 0.0009, 0.5501], ["Si", 0.6663, 0.167, 0.55], ["Si", 0.8319, 0.4997, 0.5504], ["Si", 0.9993, 0.8332, 0.5496], ["Si", 0.9995, 0.3335, 0.5494], ["C", 0.1667, 0.5, 0.5358], ["C", 0.3333, 0.8333, 0.5358], ["C", 0.1667, 1.0, 0.5358], ["C", 0.3333, 0.3333, 0.5358], ["C", 0.5, 0.6667, 0.5358], ["C", 0.5, 0.1667, 0.5358], ["C", 0.6667, 0.5, 0.5358], ["C", 0.8333, 0.8333, 0.5358], ["C", 0.6667, 1.0, 0.5358], ["C", 0.8333, 0.3333, 0.5358], ["C", 0.0, 0.6667, 0.5358], ["C", 0.0, 0.1667, 0.5358], ["Si", 0.1667, 0.5, 0.494], ["Si", 0.3333, 0.8333, 0.494], ["Si", 0.1667, 1.0, 0.494], ["Si", 0.3333, 0.3333, 0.494], ["Si", 0.5, 0.6667, 0.494], ["Si", 0.5, 0.1667, 0.494], ["Si", 0.6667, 0.5, 0.494], ["Si", 0.8333, 0.8333, 0.494], ["Si", 0.6667, 1.0, 0.494], ["Si", 0.8333, 0.3333, 0.494], ["Si", 0.0, 0.6667, 0.494], ["Si", 0.0, 0.1667, 0.494], ["C", 0.1667, 0.6667, 0.48], ["C", 0.3333, 0.0, 0.48], ["C", 0.1667, 0.1667, 0.48], ["C", 0.3333, 0.5, 0.48], ["C", 0.5, 0.8333, 0.48], ["C", 0.5, 0.3333, 0.48], ["C", 0.6667, 0.6667, 0.48], ["C", 0.8333, 0.0, 0.48], ["C", 0.6667, 0.1667, 0.48], ["C", 0.8333, 0.5, 0.48], ["C", 0.0, 0.8333, 0.48], ["C", 0.0, 0.3333, 0.48], ["Si", 0.1667, 0.6667, 0.4383], ["Si", 0.3333, 0.0, 0.4383], ["Si", 0.1667, 0.1667, 0.4383], ["Si", 0.3333, 0.5, 0.4383], ["Si", 0.5, 0.8333, 0.4383], ["Si", 0.5, 0.3333, 0.4383], ["Si", 0.6667, 0.6667, 0.4383], ["Si", 0.8333, 0.0, 0.4383], ["Si", 0.6667, 0.1667, 0.4383], ["Si", 0.8333, 0.5, 0.4383], ["Si", 0.0, 0.8333, 0.4383], ["Si", 0.0, 0.3333, 0.4383], ["C", 1.0, 0.5, 0.4246], ["C", 0.1667, 0.8333, 0.4246], ["C", 0.0, 0.0, 0.4246], ["C", 0.1667, 0.3333, 0.4246], ["C", 0.3333, 0.6667, 0.4246], ["C", 0.3333, 0.1667, 0.4246], ["C", 0.5, 0.5, 0.4246], ["C", 0.6667, 0.8333, 0.4246], ["C", 0.5, 1.0, 0.4246], ["C", 0.6667, 0.3333, 0.4246], ["C", 0.8333, 0.6667, 0.4246], ["C", 0.8333, 0.1667, 0.4246], ["Si", 1.0, 0.5, 0.3828], ["Si", 0.1667, 0.8333, 0.3828], ["Si", 0.0, 0.0, 0.3828], ["Si", 0.1667, 0.3333, 0.3828], ["Si", 0.3333, 0.6667, 0.3828], ["Si", 0.3333, 0.1667, 0.3828], ["Si", 0.5, 0.5, 0.3828], ["Si", 0.6667, 0.8333, 0.3828], ["Si", 0.5, 1.0, 0.3828], ["Si", 0.6667, 0.3333, 0.3828], ["Si", 0.8333, 0.6667, 0.3828], ["Si", 0.8333, 0.1667, 0.3828], ["C", 0.1667, 0.6667, 0.3688], ["C", 0.3333, 0.0, 0.3688], ["C", 0.1667, 0.1667, 0.3688], ["C", 0.3333, 0.5, 0.3688], ["C", 0.5, 0.8333, 0.3688], ["C", 0.5, 0.3333, 0.3688], ["C", 0.6667, 0.6667, 0.3688], ["C", 0.8333, 0.0, 0.3688], ["C", 0.6667, 0.1667, 0.3688], ["C", 0.8333, 0.5, 0.3688], ["C", 0.0, 0.8333, 0.3688], ["C", 0.0, 0.3333, 0.3688], ["H", 0.1667, 0.6667, 0.3452], ["H", 0.3333, 0.0, 0.3452], ["H", 0.1667, 0.1667, 0.3452], ["H", 0.3333, 0.5, 0.3452], ["H", 0.5, 0.8333, 0.3452], ["H", 0.5, 0.3333, 0.3452], ["H", 0.6667, 0.6667, 0.3452], ["H", 0.8333, 0.0, 0.3452], ["H", 0.6667, 0.1667, 0.3452], ["H", 0.8333, 0.5, 0.3452], ["H", 0.0, 0.8333, 0.3452], ["H", 0.0, 0.3333, 0.3452], ["Si", 0.0041, 0.5048, 0.9983], ["Si", 0.1748, 0.839, 0.9991], ["Si", 0.0085, 0.0072, 0.9991], ["Si", 0.1726, 0.3356, 0.9997], ["Si", 0.3366, 0.6651, 0.9968], ["Si", 0.3375, 0.1699, 0.0019], ["Si", 0.5085, 0.5052, 0.9997], ["Si", 0.6756, 0.8324, 0.9984], ["Si", 0.5008, 0.0018, 0.9988], ["Si", 0.6724, 0.3336, 0.0001], ["Si", 0.8345, 0.6659, 0.0015], ["Si", 0.838, 0.1671, 0.9985], ["C", 0.1715, 0.6704, 0.0129], ["C", 0.337, 0.0026, 0.0147], ["C", 0.1711, 0.17, 0.0148], ["C", 0.3388, 0.501, 0.0137], ["C", 0.5053, 0.8349, 0.0116], ["C", 0.5056, 0.3365, 0.0139], ["C", 0.6707, 0.6681, 0.0151], ["C", 0.8388, 0.0014, 0.0135], ["C", 0.6695, 0.1656, 0.0136], ["C", 0.8373, 0.5008, 0.0146], ["C", 0.0047, 0.8364, 0.013], ["C", 0.0045, 0.337, 0.013], ["Si", 0.1677, 0.6673, 0.0546], ["Si", 0.3339, 0.9999, 0.0557], ["Si", 0.167, 0.1672, 0.0558], ["Si", 0.3342, 0.5004, 0.055], ["Si", 0.5009, 0.8335, 0.0541], ["Si", 0.5011, 0.3342, 0.0555], ["Si", 0.6669, 0.667, 0.0559], ["Si", 0.834, 0.0001, 0.0549], ["Si", 0.6671, 0.166, 0.055], ["Si", 0.8341, 0.4998, 0.0556], ["Si", 0.001, 0.8341, 0.055], ["Si", 0.0008, 0.3342, 0.0548], ["C", 0.1667, 0.5, 0.0694], ["C", 0.3333, 0.8333, 0.0694], ["C", 0.1667, 1.0, 0.0694], ["C", 0.3333, 0.3333, 0.0694], ["C", 0.5, 0.6667, 0.0694], ["C", 0.5, 0.1667, 0.0694], ["C", 0.6667, 0.5, 0.0694], ["C", 0.8333, 0.8333, 0.0694], ["C", 0.6667, 1.0, 0.0694], ["C", 0.8333, 0.3333, 0.0694], ["C", 0.0, 0.6667, 0.0694], ["C", 0.0, 0.1667, 0.0694], ["Si", 0.1667, 0.5, 0.1112], ["Si", 0.3333, 0.8333, 0.1112], ["Si", 0.1667, 1.0, 0.1112], ["Si", 0.3333, 0.3333, 0.1112], ["Si", 0.5, 0.6667, 0.1112], ["Si", 0.5, 0.1667, 0.1112], ["Si", 0.6667, 0.5, 0.1112], ["Si", 0.8333, 0.8333, 0.1112], ["Si", 0.6667, 1.0, 0.1112], ["Si", 0.8333, 0.3333, 0.1112], ["Si", 0.0, 0.6667, 0.1112], ["Si", 0.0, 0.1667, 0.1112], ["C", 0.1667, 0.6667, 0.1251], ["C", 0.3333, 0.0, 0.1251], ["C", 0.1667, 0.1667, 0.1251], ["C", 0.3333, 0.5, 0.1251], ["C", 0.5, 0.8333, 0.1251], ["C", 0.5, 0.3333, 0.1251], ["C", 0.6667, 0.6667, 0.1251], ["C", 0.8333, 0.0, 0.1251], ["C", 0.6667, 0.1667, 0.1251], ["C", 0.8333, 0.5, 0.1251], ["C", 0.0, 0.8333, 0.1251], ["C", 0.0, 0.3333, 0.1251], ["Si", 0.1667, 0.6667, 0.1668], ["Si", 0.3333, 0.0, 0.1668], ["Si", 0.1667, 0.1667, 0.1668], ["Si", 0.3333, 0.5, 0.1668], ["Si", 0.5, 0.8333, 0.1668], ["Si", 0.5, 0.3333, 0.1668], ["Si", 0.6667, 0.6667, 0.1668], ["Si", 0.8333, 0.0, 0.1668], ["Si", 0.6667, 0.1667, 0.1668], ["Si", 0.8333, 0.5, 0.1668], ["Si", 0.0, 0.8333, 0.1668], ["Si", 0.0, 0.3333, 0.1668], ["C", 1.0, 0.5, 0.1806], ["C", 0.1667, 0.8333, 0.1806], ["C", 0.0, 0.0, 0.1806], ["C", 0.1667, 0.3333, 0.1806], ["C", 0.3333, 0.6667, 0.1806], ["C", 0.3333, 0.1667, 0.1806], ["C", 0.5, 0.5, 0.1806], ["C", 0.6667, 0.8333, 0.1806], ["C", 0.5, 1.0, 0.1806], ["C", 0.6667, 0.3333, 0.1806], ["C", 0.8333, 0.6667, 0.1806], ["C", 0.8333, 0.1667, 0.1806], ["Si", 1.0, 0.5, 0.2224], ["Si", 0.1667, 0.8333, 0.2224], ["Si", 0.0, 0.0, 0.2224], ["Si", 0.1667, 0.3333, 0.2224], ["Si", 0.3333, 0.6667, 0.2224], ["Si", 0.3333, 0.1667, 0.2224], ["Si", 0.5, 0.5, 0.2224], ["Si", 0.6667, 0.8333, 0.2224], ["Si", 0.5, 1.0, 0.2224], ["Si", 0.6667, 0.3333, 0.2224], ["Si", 0.8333, 0.6667, 0.2224], ["Si", 0.8333, 0.1667, 0.2224], ["C", 0.1667, 0.6667, 0.2363], ["C", 0.3333, 0.0, 0.2363], ["C", 0.1667, 0.1667, 0.2363], ["C", 0.3333, 0.5, 0.2363], ["C", 0.5, 0.8333, 0.2363], ["C", 0.5, 0.3333, 0.2363], ["C", 0.6667, 0.6667, 0.2363], ["C", 0.8333, 0.0, 0.2363], ["C", 0.6667, 0.1667, 0.2363], ["C", 0.8333, 0.5, 0.2363], ["C", 0.0, 0.8333, 0.2363], ["C", 0.0, 0.3333, 0.2363], ["H", 0.1667, 0.6667, 0.26], ["H", 0.3333, 0.0, 0.26], ["H", 0.1667, 0.1667, 0.26], ["H", 0.3333, 0.5, 0.26], ["H", 0.5, 0.8333, 0.26], ["H", 0.5, 0.3333, 0.26], ["H", 0.6667, 0.6667, 0.26], ["H", 0.8333, 0.0, 0.26], ["H", 0.6667, 0.1667, 0.26], ["H", 0.8333, 0.5, 0.26], ["H", 0.0, 0.8333, 0.26], ["H", 0.0, 0.3333, 0.26], ["O", 0.3746, 0.1452, 0.7972], ["Mg", 0.5437, 0.8158, 0.7162], ["O", 0.6873, 0.495, 0.9179], ["O", 0.6734, 0.517, 0.6884], ["O", 0.8471, 0.1641, 0.9633], ["O", 0.4627, 0.3575, 0.7455], ["Ge", 0.1628, 0.6677, 0.6682], ["O", 0.7263, 0.969, 0.9043], ["O", 0.4982, 0.1795, 0.9177], ["O", 0.0263, 0.0294, 0.9631], ["Ge", 0.3795, 0.3642, 0.8411], ["O", 0.7291, 0.7357, 0.8651], ["Mg", 0.3313, 0.5029, 0.6698], ["O", 0.6916, 0.0077, 0.6975], ["O", 0.5888, 0.712, 0.7454], ["Ge", 0.6665, 0.6901, 0.6651], ["Ge", 0.1633, 0.174, 0.6627], ["O", 0.6521, 0.8171, 0.6408], ["Ge", 0.1662, 0.1777, 0.9369], ["Mg", 0.1793, 0.9787, 0.7796], ["Mg", 0.8467, 0.9945, 0.9387], ["O", 0.9654, 0.058, 0.7301], ["O", 0.2165, 0.0464, 0.9185], ["O", 0.9986, 0.1916, 0.6812], ["O", 0.7991, 0.0228, 0.8451], ["O", 0.009, 0.5016, 0.6414], ["O", 0.1699, 0.3293, 0.6398], ["O", 0.1537, 0.0261, 0.6843], ["O", 0.5189, 0.6485, 0.69], ["Ge", 0.3635, 0.2816, 0.7768], ["O", 0.2283, 0.7174, 0.8661], ["O", 0.9988, 0.5123, 0.9626], ["O", 0.3227, 0.1701, 0.6402], ["O", 0.9082, 0.2101, 0.7969], ["Mg", 0.1792, 0.3463, 0.8853], ["O", 0.7552, 0.936, 0.7845], ["Mg", 0.497, 0.1559, 0.8304], ["Ge", 0.0751, 0.6699, 0.8206], ["Ge", 0.6724, 0.3279, 0.9264], ["O", 0.3028, 0.3101, 0.6863], ["O", 0.329, 0.1648, 0.9658], ["O", 0.8037, 0.5672, 0.7375], ["Ge", 0.6909, 0.6473, 0.9381], ["O", 0.704, 0.6394, 0.7898], ["Mg", 0.1894, 0.132, 0.7232], ["O", 0.1411, 0.4985, 0.6855], ["O", 0.8375, 0.3582, 0.6918], ["O", 0.3316, 0.6453, 0.9623], ["Ge", 0.8683, 0.6746, 0.7723], ["Ge", 0.9751, 0.3472, 0.6687], ["O", 0.8062, 0.3003, 0.9105], ["Ge", 0.37, 0.8794, 0.8863], ["Mg", 0.5895, 0.5433, 0.7289], ["Mg", 0.8406, 0.1589, 0.8865], ["O", 0.0166, 0.2557, 0.8569], ["O", 0.0119, 0.9698, 0.8736], ["Ge", 0.9044, 0.7761, 0.8791], ["O", 0.819, 0.6886, 0.6419], ["Ge", 0.7497, 0.0615, 0.81], ["O", 0.508, 0.3202, 0.8534], ["O", 0.9773, 0.8548, 0.7662], ["Ge", 0.837, 0.524, 0.701], ["Mg", 0.3691, 0.1935, 0.8878], ["O", 0.9907, 0.6739, 0.8995], ["Ge", 0.0008, 0.0857, 0.8461], ["Mg", 0.9804, 0.3427, 0.9381], ["Mg", 0.9697, 0.0576, 0.774], ["Mg", 0.9934, 0.8426, 0.6675], ["Ge", 0.6238, 0.7471, 0.7827], ["O", 0.6771, 0.3272, 0.965], ["O", 0.3063, 0.3266, 0.9153], ["O", 0.8356, 0.208, 0.6424], ["Mg", 0.4132, 0.8779, 0.7886], ["O", 0.494, 0.8139, 0.8685], ["O", 0.0183, 0.1808, 0.9168], ["O", 0.8219, 0.8389, 0.6871], ["O", 0.484, 0.7438, 0.8028], ["Mg", 0.6459, 0.1392, 0.6701], ["O", 0.7037, 0.8222, 0.9634], ["Ge", 0.6344, 0.8009, 0.8872], ["O", 0.5282, 0.5212, 0.9638], ["O", 0.4713, 0.1087, 0.6944], ["O", 0.296, 0.8218, 0.6898], ["O", 0.3449, 0.4881, 0.8592], ["O", 0.9639, 0.4949, 0.8492], ["O", 0.4493, 0.8926, 0.7435], ["O", 0.2175, 0.85, 0.8065], ["O", 0.1761, 0.5799, 0.8138], ["O", 0.5084, 0.511, 0.6419], ["O", 0.1551, 0.8169, 0.6416], ["O", 0.6366, 0.3107, 0.6432], ["Mg", 0.1745, 0.9687, 0.8418], ["O", 0.0015, 0.6676, 0.687], ["Ge", 0.3723, 0.9644, 0.72], ["O", 0.4795, 0.0074, 0.9631], ["Mg", 0.003, 0.6913, 0.9425], ["O", 0.1827, 0.8543, 0.9626], ["O", 0.1124, 0.4762, 0.9045], ["O", 0.5544, 0.6624, 0.9154], ["O", 0.0059, 0.7639, 0.845], ["O", 0.9414, 0.5869, 0.7922], ["Mg", 0.497, 0.3359, 0.6684], ["Ge", 0.0625, 0.5747, 0.8814], ["Ge", 0.8582, 0.0172, 0.6999], ["O", 0.3042, 0.6565, 0.6428], ["O", 0.1832, 0.1784, 0.7647], ["O", 0.1792, 0.3301, 0.9634], ["O", 0.366, 0.0164, 0.8619], ["O", 0.2286, 0.1971, 0.856], ["O", 0.0489, 0.0298, 0.8143], ["Ge", 0.3508, 0.0336, 0.9418], ["O", 0.2543, 0.9965, 0.739], ["O", 0.8523, 0.792, 0.9183], ["Mg", 0.0206, 0.3802, 0.8221], ["O", 0.8294, 0.6559, 0.9656], ["Mg", 0.3246, 0.9977, 0.6625], ["Mg", 0.3568, 0.6545, 0.8383], ["Mg", 0.3693, 0.5175, 0.9378], ["O", 0.3804, 0.4097, 0.8038], ["O", 0.584, 0.0549, 0.81], ["O", 0.4927, 0.0046, 0.6412], ["O", 0.0188, 0.0199, 0.6396]]}, "structure_after_r2scan": {"lattice_angstrom": [[9.228, 5.328, 0.0], [-9.228, 5.328, 0.0], [0.0, 0.0, 45.284]], "sites_fractional": [["Si", 0.9982, 0.4992, 0.6046], ["Si", 0.1624, 0.8291, 0.6044], ["Si", 0.0007, 0.0035, 0.6041], ["Si", 0.1662, 0.333, 0.6035], ["Si", 0.3285, 0.6668, 0.6061], ["Si", 0.331, 0.1671, 0.6035], ["Si", 0.5009, 0.5016, 0.6048], ["Si", 0.6623, 0.8309, 0.6052], ["Si", 0.499, 0.9997, 0.6057], ["Si", 0.6599, 0.3274, 0.6075], ["Si", 0.8276, 0.6678, 0.6054], ["Si", 0.8329, 0.1726, 0.6059], ["C", 0.1637, 0.6653, 0.5909], ["C", 0.33, 0.9982, 0.5915], ["C", 0.1659, 0.1678, 0.5898], ["C", 0.3331, 0.502, 0.5919], ["C", 0.4963, 0.8319, 0.5918], ["C", 0.4985, 0.3337, 0.5913], ["C", 0.6645, 0.6666, 0.5904], ["C", 0.831, 0.002, 0.5926], ["C", 0.6654, 0.1664, 0.5914], ["C", 0.8294, 0.4988, 0.5932], ["C", 0.9973, 0.8329, 0.5916], ["C", 0.9997, 0.3343, 0.591], ["Si", 0.1664, 0.6665, 0.5494], ["Si", 0.3328, 0.9994, 0.5497], ["Si", 0.1667, 0.1669, 0.5488], ["Si", 0.3337, 0.5008, 0.5497], ["Si", 0.4991, 0.8328, 0.55], ["Si", 0.5002, 0.3335, 0.5497], ["Si", 0.6662, 0.6664, 0.5493], ["Si", 0.8325, 0.0006, 0.5501], ["Si", 0.6665, 0.1666, 0.5499], ["Si", 0.8321, 0.4994, 0.5504], ["Si", 0.9994, 0.833, 0.5496], ["Si", 0.9995, 0.3332, 0.5494], ["C", 0.1667, 0.5, 0.5358], ["C", 0.3333, 0.8333, 0.5358], ["C", 0.1667, 1.0, 0.5358], ["C", 0.3333, 0.3333, 0.5358], ["C", 0.5, 0.6667, 0.5358], ["C", 0.5, 0.1667, 0.5358], ["C", 0.6667, 0.5, 0.5358], ["C", 0.8333, 0.8333, 0.5358], ["C", 0.6667, 1.0, 0.5358], ["C", 0.8333, 0.3333, 0.5358], ["C", 0.0, 0.6667, 0.5358], ["C", 0.0, 0.1667, 0.5358], ["Si", 0.1667, 0.5, 0.494], ["Si", 0.3333, 0.8333, 0.494], ["Si", 0.1667, 1.0, 0.494], ["Si", 0.3333, 0.3333, 0.494], ["Si", 0.5, 0.6667, 0.494], ["Si", 0.5, 0.1667, 0.494], ["Si", 0.6667, 0.5, 0.494], ["Si", 0.8333, 0.8333, 0.494], ["Si", 0.6667, 1.0, 0.494], ["Si", 0.8333, 0.3333, 0.494], ["Si", 0.0, 0.6667, 0.494], ["Si", 0.0, 0.1667, 0.494], ["C", 0.1667, 0.6667, 0.48], ["C", 0.3333, 0.0, 0.48], ["C", 0.1667, 0.1667, 0.48], ["C", 0.3333, 0.5, 0.48], ["C", 0.5, 0.8333, 0.48], ["C", 0.5, 0.3333, 0.48], ["C", 0.6667, 0.6667, 0.48], ["C", 0.8333, 0.0, 0.48], ["C", 0.6667, 0.1667, 0.48], ["C", 0.8333, 0.5, 0.48], ["C", 0.0, 0.8333, 0.48], ["C", 0.0, 0.3333, 0.48], ["Si", 0.1667, 0.6667, 0.4383], ["Si", 0.3333, 0.0, 0.4383], ["Si", 0.1667, 0.1667, 0.4383], ["Si", 0.3333, 0.5, 0.4383], ["Si", 0.5, 0.8333, 0.4383], ["Si", 0.5, 0.3333, 0.4383], ["Si", 0.6667, 0.6667, 0.4383], ["Si", 0.8333, 0.0, 0.4383], ["Si", 0.6667, 0.1667, 0.4383], ["Si", 0.8333, 0.5, 0.4383], ["Si", 0.0, 0.8333, 0.4383], ["Si", 0.0, 0.3333, 0.4383], ["C", 1.0, 0.5, 0.4246], ["C", 0.1667, 0.8333, 0.4246], ["C", 0.0, 0.0, 0.4246], ["C", 0.1667, 0.3333, 0.4246], ["C", 0.3333, 0.6667, 0.4246], ["C", 0.3333, 0.1667, 0.4246], ["C", 0.5, 0.5, 0.4246], ["C", 0.6667, 0.8333, 0.4246], ["C", 0.5, 1.0, 0.4246], ["C", 0.6667, 0.3333, 0.4246], ["C", 0.8333, 0.6667, 0.4246], ["C", 0.8333, 0.1667, 0.4246], ["Si", 1.0, 0.5, 0.3828], ["Si", 0.1667, 0.8333, 0.3828], ["Si", 0.0, 0.0, 0.3828], ["Si", 0.1667, 0.3333, 0.3828], ["Si", 0.3333, 0.6667, 0.3828], ["Si", 0.3333, 0.1667, 0.3828], ["Si", 0.5, 0.5, 0.3828], ["Si", 0.6667, 0.8333, 0.3828], ["Si", 0.5, 1.0, 0.3828], ["Si", 0.6667, 0.3333, 0.3828], ["Si", 0.8333, 0.6667, 0.3828], ["Si", 0.8333, 0.1667, 0.3828], ["C", 0.1667, 0.6667, 0.3688], ["C", 0.3333, 0.0, 0.3688], ["C", 0.1667, 0.1667, 0.3688], ["C", 0.3333, 0.5, 0.3688], ["C", 0.5, 0.8333, 0.3688], ["C", 0.5, 0.3333, 0.3688], ["C", 0.6667, 0.6667, 0.3688], ["C", 0.8333, 0.0, 0.3688], ["C", 0.6667, 0.1667, 0.3688], ["C", 0.8333, 0.5, 0.3688], ["C", 0.0, 0.8333, 0.3688], ["C", 0.0, 0.3333, 0.3688], ["H", 0.1667, 0.6667, 0.3452], ["H", 0.3333, 0.0, 0.3452], ["H", 0.1667, 0.1667, 0.3452], ["H", 0.3333, 0.5, 0.3452], ["H", 0.5, 0.8333, 0.3452], ["H", 0.5, 0.3333, 0.3452], ["H", 0.6667, 0.6667, 0.3452], ["H", 0.8333, 0.0, 0.3452], ["H", 0.6667, 0.1667, 0.3452], ["H", 0.8333, 0.5, 0.3452], ["H", 0.0, 0.8333, 0.3452], ["H", 0.0, 0.3333, 0.3452], ["Si", 0.0011, 0.5014, 0.9992], ["Si", 0.1723, 0.8373, 0.0001], ["Si", 0.0045, 0.0036, 0.9997], ["Si", 0.1682, 0.3331, 0.0003], ["Si", 0.334, 0.6638, 0.9971], ["Si", 0.3344, 0.1701, 0.0034], ["Si", 0.5053, 0.5018, 0.0007], ["Si", 0.671, 0.829, 0.9987], ["Si", 0.4981, 0.9996, 0.9996], ["Si", 0.6696, 0.3311, 0.0007], ["Si", 0.8322, 0.6643, 0.0012], ["Si", 0.8335, 0.1636, 0.9991], ["C", 0.1691, 0.6683, 0.0129], ["C", 0.3347, 0.0019, 0.0149], ["C", 0.167, 0.1679, 0.015], ["C", 0.3357, 0.4989, 0.0134], ["C", 0.5023, 0.8327, 0.0117], ["C", 0.5037, 0.3347, 0.0143], ["C", 0.6685, 0.6657, 0.0149], ["C", 0.8351, 0.9982, 0.0134], ["C", 0.6669, 0.1635, 0.0137], ["C", 0.8347, 0.4994, 0.0143], ["C", 0.0019, 0.8339, 0.0128], ["C", 0.0008, 0.3338, 0.0131], ["Si", 0.1674, 0.667, 0.0548], ["Si", 0.3336, 0.9999, 0.0561], ["Si", 0.1661, 0.167, 0.0561], ["Si", 0.3337, 0.5001, 0.0551], ["Si", 0.5007, 0.8333, 0.0544], ["Si", 0.5011, 0.3341, 0.0559], ["Si", 0.6669, 0.6667, 0.0559], ["Si", 0.8334, 0.9995, 0.0551], ["Si", 0.6668, 0.1657, 0.0553], ["Si", 0.8337, 0.4998, 0.0556], ["Si", 0.0003, 0.8335, 0.0552], ["Si", 0.0002, 0.3337, 0.055], ["C", 0.1667, 0.5, 0.0694], ["C", 0.3333, 0.8333, 0.0694], ["C", 0.1667, 1.0, 0.0694], ["C", 0.3333, 0.3333, 0.0694], ["C", 0.5, 0.6667, 0.0694], ["C", 0.5, 0.1667, 0.0694], ["C", 0.6667, 0.5, 0.0694], ["C", 0.8333, 0.8333, 0.0694], ["C", 0.6667, 1.0, 0.0694], ["C", 0.8333, 0.3333, 0.0694], ["C", 0.0, 0.6667, 0.0694], ["C", 0.0, 0.1667, 0.0694], ["Si", 0.1667, 0.5, 0.1112], ["Si", 0.3333, 0.8333, 0.1112], ["Si", 0.1667, 1.0, 0.1112], ["Si", 0.3333, 0.3333, 0.1112], ["Si", 0.5, 0.6667, 0.1112], ["Si", 0.5, 0.1667, 0.1112], ["Si", 0.6667, 0.5, 0.1112], ["Si", 0.8333, 0.8333, 0.1112], ["Si", 0.6667, 1.0, 0.1112], ["Si", 0.8333, 0.3333, 0.1112], ["Si", 0.0, 0.6667, 0.1112], ["Si", 0.0, 0.1667, 0.1112], ["C", 0.1667, 0.6667, 0.1251], ["C", 0.3333, 0.0, 0.1251], ["C", 0.1667, 0.1667, 0.1251], ["C", 0.3333, 0.5, 0.1251], ["C", 0.5, 0.8333, 0.1251], ["C", 0.5, 0.3333, 0.1251], ["C", 0.6667, 0.6667, 0.1251], ["C", 0.8333, 0.0, 0.1251], ["C", 0.6667, 0.1667, 0.1251], ["C", 0.8333, 0.5, 0.1251], ["C", 0.0, 0.8333, 0.1251], ["C", 0.0, 0.3333, 0.1251], ["Si", 0.1667, 0.6667, 0.1668], ["Si", 0.3333, 0.0, 0.1668], ["Si", 0.1667, 0.1667, 0.1668], ["Si", 0.3333, 0.5, 0.1668], ["Si", 0.5, 0.8333, 0.1668], ["Si", 0.5, 0.3333, 0.1668], ["Si", 0.6667, 0.6667, 0.1668], ["Si", 0.8333, 0.0, 0.1668], ["Si", 0.6667, 0.1667, 0.1668], ["Si", 0.8333, 0.5, 0.1668], ["Si", 0.0, 0.8333, 0.1668], ["Si", 0.0, 0.3333, 0.1668], ["C", 1.0, 0.5, 0.1806], ["C", 0.1667, 0.8333, 0.1806], ["C", 0.0, 0.0, 0.1806], ["C", 0.1667, 0.3333, 0.1806], ["C", 0.3333, 0.6667, 0.1806], ["C", 0.3333, 0.1667, 0.1806], ["C", 0.5, 0.5, 0.1806], ["C", 0.6667, 0.8333, 0.1806], ["C", 0.5, 1.0, 0.1806], ["C", 0.6667, 0.3333, 0.1806], ["C", 0.8333, 0.6667, 0.1806], ["C", 0.8333, 0.1667, 0.1806], ["Si", 1.0, 0.5, 0.2224], ["Si", 0.1667, 0.8333, 0.2224], ["Si", 0.0, 0.0, 0.2224], ["Si", 0.1667, 0.3333, 0.2224], ["Si", 0.3333, 0.6667, 0.2224], ["Si", 0.3333, 0.1667, 0.2224], ["Si", 0.5, 0.5, 0.2224], ["Si", 0.6667, 0.8333, 0.2224], ["Si", 0.5, 1.0, 0.2224], ["Si", 0.6667, 0.3333, 0.2224], ["Si", 0.8333, 0.6667, 0.2224], ["Si", 0.8333, 0.1667, 0.2224], ["C", 0.1667, 0.6667, 0.2363], ["C", 0.3333, 0.0, 0.2363], ["C", 0.1667, 0.1667, 0.2363], ["C", 0.3333, 0.5, 0.2363], ["C", 0.5, 0.8333, 0.2363], ["C", 0.5, 0.3333, 0.2363], ["C", 0.6667, 0.6667, 0.2363], ["C", 0.8333, 0.0, 0.2363], ["C", 0.6667, 0.1667, 0.2363], ["C", 0.8333, 0.5, 0.2363], ["C", 0.0, 0.8333, 0.2363], ["C", 0.0, 0.3333, 0.2363], ["H", 0.1667, 0.6667, 0.26], ["H", 0.3333, 0.0, 0.26], ["H", 0.1667, 0.1667, 0.26], ["H", 0.3333, 0.5, 0.26], ["H", 0.5, 0.8333, 0.26], ["H", 0.5, 0.3333, 0.26], ["H", 0.6667, 0.6667, 0.26], ["H", 0.8333, 0.0, 0.26], ["H", 0.6667, 0.1667, 0.26], ["H", 0.8333, 0.5, 0.26], ["H", 0.0, 0.8333, 0.26], ["H", 0.0, 0.3333, 0.26], ["O", 0.3792, 0.1422, 0.7984], ["Mg", 0.5485, 0.811, 0.7153], ["O", 0.6754, 0.4821, 0.9178], ["O", 0.6772, 0.5098, 0.6882], ["O", 0.8379, 0.1572, 0.9636], ["O", 0.4716, 0.3616, 0.7475], ["Ge", 0.1637, 0.6624, 0.6676], ["O", 0.7054, 0.9569, 0.9034], ["O", 0.4926, 0.1659, 0.919], ["O", 0.0181, 0.0225, 0.9631], ["Ge", 0.3742, 0.3401, 0.8422], ["O", 0.7283, 0.7184, 0.8624], ["Mg", 0.3328, 0.4997, 0.6694], ["O", 0.6946, 0.0038, 0.6972], ["O", 0.6052, 0.7129, 0.7436], ["Ge", 0.6688, 0.6875, 0.6641], ["Ge", 0.1666, 0.1706, 0.6629], ["O", 0.6523, 0.8146, 0.6408], ["Ge", 0.1547, 0.1689, 0.9383], ["Mg", 0.1866, 0.9712, 0.7798], ["Mg", 0.8315, 0.9882, 0.94], ["O", 0.9642, 0.0461, 0.7304], ["O", 0.2152, 0.0395, 0.9197], ["O", 0.0009, 0.1856, 0.6817], ["O", 0.7987, 0.012, 0.8457], ["O", 0.0115, 0.4987, 0.6414], ["O", 0.1668, 0.3254, 0.6401], ["O", 0.157, 0.0211, 0.6843], ["O", 0.5226, 0.6425, 0.6897], ["Ge", 0.3656, 0.2762, 0.7771], ["O", 0.2254, 0.7079, 0.8714], ["O", 0.9957, 0.5057, 0.9632], ["O", 0.3238, 0.1676, 0.6402], ["O", 0.9077, 0.2044, 0.7979], ["Mg", 0.1731, 0.3413, 0.8869], ["O", 0.7605, 0.9298, 0.7848], ["Mg", 0.5119, 0.1588, 0.8296], ["Ge", 0.077, 0.6627, 0.8204], ["Ge", 0.6675, 0.3187, 0.9271], ["O", 0.3077, 0.3087, 0.6859], ["O", 0.3232, 0.1691, 0.9668], ["O", 0.8088, 0.559, 0.7374], ["Ge", 0.6776, 0.6317, 0.9394], ["O", 0.7093, 0.6315, 0.7898], ["Mg", 0.1825, 0.1133, 0.7235], ["O", 0.1438, 0.4943, 0.6852], ["O", 0.8408, 0.3519, 0.6914], ["O", 0.3277, 0.6447, 0.9622], ["Ge", 0.8719, 0.6643, 0.7715], ["Ge", 0.9799, 0.3424, 0.6681], ["O", 0.802, 0.2939, 0.9105], ["Ge", 0.3973, 0.8546, 0.8716], ["Mg", 0.5898, 0.5375, 0.7267], ["Mg", 0.8392, 0.1499, 0.8878], ["O", 0.019, 0.2451, 0.8576], ["O", 0.0063, 0.9547, 0.8742], ["Ge", 0.9009, 0.761, 0.8781], ["O", 0.8196, 0.6856, 0.6417], ["Ge", 0.7528, 0.0519, 0.8105], ["O", 0.5094, 0.3074, 0.8552], ["O", 0.9838, 0.846, 0.7674], ["Ge", 0.8406, 0.5168, 0.7006], ["Mg", 0.369, 0.1996, 0.892], ["O", 0.9797, 0.6655, 0.9012], ["Ge", 0.9971, 0.0727, 0.8469], ["Mg", 0.9743, 0.3338, 0.9401], ["Mg", 0.9728, 0.045, 0.774], ["Mg", 0.9954, 0.8378, 0.667], ["Ge", 0.6342, 0.7412, 0.781], ["O", 0.6725, 0.3236, 0.9654], ["O", 0.2962, 0.3165, 0.9163], ["O", 0.839, 0.2043, 0.6423], ["Mg", 0.4197, 0.872, 0.7874], ["O", 0.5033, 0.7823, 0.8636], ["O", 0.0069, 0.1689, 0.9169], ["O", 0.8239, 0.8347, 0.6866], ["O", 0.4864, 0.7321, 0.7995], ["Mg", 0.6494, 0.1373, 0.6698], ["O", 0.6935, 0.8139, 0.9633], ["Ge", 0.6502, 0.7835, 0.8894], ["O", 0.5209, 0.5125, 0.9643], ["O", 0.474, 0.1027, 0.6946], ["O", 0.2979, 0.8158, 0.6898], ["O", 0.3387, 0.4649, 0.8599], ["O", 0.9631, 0.4874, 0.8507], ["O", 0.4542, 0.8859, 0.743], ["O", 0.225, 0.843, 0.8079], ["O", 0.1769, 0.5697, 0.8159], ["O", 0.511, 0.5096, 0.6416], ["O", 0.1567, 0.8139, 0.6416], ["O", 0.6385, 0.3073, 0.6428], ["Mg", 0.1749, 0.9629, 0.8423], ["O", 0.0033, 0.6627, 0.6866], ["Ge", 0.3757, 0.957, 0.7195], ["O", 0.473, 0.0027, 0.9635], ["Mg", 0.0082, 0.6817, 0.945], ["O", 0.1826, 0.8548, 0.9632], ["O", 0.1045, 0.4667, 0.9061], ["O", 0.5406, 0.6445, 0.9152], ["O", 0.0125, 0.7556, 0.8456], ["O", 0.9449, 0.5775, 0.7923], ["Mg", 0.4999, 0.3351, 0.6672], ["Ge", 0.05, 0.5623, 0.8838], ["Ge", 0.8605, 0.0123, 0.6997], ["O", 0.3057, 0.6542, 0.6426], ["O", 0.1864, 0.1673, 0.7651], ["O", 0.1689, 0.3246, 0.9634], ["O", 0.3884, 0.0021, 0.8609], ["O", 0.2303, 0.1727, 0.8572], ["O", 0.0493, 0.0222, 0.8149], ["Ge", 0.3437, 0.0371, 0.9458], ["O", 0.2595, 0.9882, 0.7396], ["O", 0.8175, 0.782, 0.9147], ["Mg", 0.0169, 0.3695, 0.8237], ["O", 0.8294, 0.6578, 0.9645], ["Mg", 0.3269, 0.9939, 0.6624], ["Mg", 0.3646, 0.6053, 0.8302], ["Mg", 0.3586, 0.5089, 0.9397], ["O", 0.3721, 0.3968, 0.8057], ["O", 0.5848, 0.0416, 0.8109], ["O", 0.4946, 0.0026, 0.641], ["O", 0.022, 0.0167, 0.6399]]}, "definitions": "The barrier for holes is the channel's valence edge less the insulator's, and that for electrons is the insulator's conduction edge less the channel's. By our own rule, the glass's valence edge passes over one filled level for every 20 anions, which in oxides usually puts it 0.2 to 0.7 eV under the highest, and with nitrogen can put it further. Its conduction edge passes over up to as many empty levels that are spread over fewer than ten atoms.", "run_times": ["r²SCAN and HSE06 on the channel's crystal (8 atoms): 8 s on 16 vCPUs (Intel Xeon).", "melt, quench and vibrations of the glass with PET-MAD, 6 runs (120 atoms): 2,277 to 2,876 s each on 4 vCPUs (AMD EPYC).", "r²SCAN relaxation of the glass in the DFT code, 6 runs (120 atoms): 166 to 656 s each on 16 vCPUs (AMD EPYC, Intel Xeon).", "levels of the glass in the DFT code, once with HSE06 and twice with dielectric-dependent PBE0, 6 runs (120 atoms): 335 to 704 s each on 16 vCPUs (AMD EPYC).", "melt and quench of the insulator on the channel with PET-MAD, 10 runs (290 atoms): 1,160 to 1,553 s each on 16 vCPUs (AMD EPYC).", "r²SCAN relaxation of the stack in the DFT code, 10 runs (386 atoms): 234 to 552 s each on 16 vCPUs (Intel Xeon)."]}